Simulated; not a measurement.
{"fragment": "HCO", "formula": "CHO", "face": "Co(0001)", "about": "Part of a network of reactions for the thermal atomic layer deposition of Co on itself. The slab was cut from the crystal at rev-vdW-DF2's lattice (a = 2.478, c = 4.003 Å), and is 6.0 Å thick, with its lowest 50% of atoms held. It's a magnet in rev-vdW-DF2, with up to 1.7 μB on an atom, and the learned potentials that proposed its structures take no spin. In rev-vdW-DF2's tests of this slab with Cl, CO and an adatom, a finer k-mesh than the energies' moved an energy of adsorption by up to 0.02 eV (1.2%), a wider cell (where the site was the same) by 0.01 eV (0.7%), and more held layers by 0.02 eV (0.9%), where the percentages are of those energies' mean size. r²SCAN+rVV10 makes the clean slab a stronger magnet than rev-vdW-DF2 does (1.80 μB an atom against 1.67), and can stand apart on it: counted from CH₄ and H₂, it puts a C atom 0.67 eV higher, against at most 0.13 on the pure metals without spin.", "method": "Plane-wave PAW DFT. rev-vdW-DF2 made the structures and vibrations, from starts that learned potentials proposed, and r²SCAN+rVV10, optB88-vdW and RPBE are single points on those structures. optB88-vdW is close kin to rev-vdW-DF2, so their agreement shows little, and RPBE has no dispersion, so it binds large fragments too weakly. A star marks what is adsorbed. Each fragment is alone in its cell on a clean face, where a film that grows is crowded and rough. Energies are electronic, with no zero-point energy unless they say so. The slab is Co64, with its lowest 32 atoms held, in a cell of 0.85 nm² by 22.5 Å, with a dipole correction. Its k-mesh is 2×2 shifted for structures and 3×3 shifted for energies, which are extrapolated from a Gaussian smearing of 0.2 eV. Each energy had a search for lower electronic states. rev-vdW-DF2's also tested for a magnet, and the other methods have spin only where it found one. Free molecules and solids were relaxed in rev-vdW-DF2 too, in cells and meshes of their own, and each method has one cutoff for them and the slab. Atoms count as bonded within 1.22 times the sum of their covalent radii plus 0.1 Å, and hollows of different stacking aren't told apart. Wavenumbers are with the slab held still, so by the reduced mass the stretch of a bond to one of its atoms is too low, by up to about half where that atom is much the lighter.", "search": "The learned potential PET-MAD relaxed 40 starts, which were made by docking it at random sites. It then tried 16 changes to the lowest. Another learned potential relaxed 96 more starts. DFT relaxed 5 of the proposed structures.", "known_errors": ["Against 9 binding energies of H, O and small molecules on Ru, Rh and Ir, derived from measurements, the mean absolute error was 0.33 eV (29% of the mean size) in rev-vdW-DF2, 0.49 (43%) in r²SCAN+rVV10, 0.33 (29%) in optB88-vdW and 0.29 (25%) in RPBE. In rev-vdW-DF2, all of them were too strong. RPBE's error is mostly that of NH₃ and two alkanes, which it binds too weakly or not at all. In rev-vdW-DF2, 7 differences between them of over 0.2 eV (0.61 on average) were 25% off, and 100% had the right sign. So rev-vdW-DF2 missed our pass mark (0.2 eV and 25%, with differences under 50% off and 85% right in sign). Trends between faces are barely tested. No measured case had a halogen, a precursor or a large ligand, or was on Mo or a compound.", "A random 75 early fragments were searched again, about three times as hard and from another seed. In rev-vdW-DF2 that found a state over 0.1 eV lower (3% of a mean formation energy) in 6 of them, by at most 0.8 eV. The larger ones among them had had about 50 to 65 starts on PET-MAD, where later ones have 112."], "first_starts_that_became_something_else_on_PET-MAD": {"CO* + H*": 12}, "formation_energy_eV": {"reaction": "CH4(g) + H2O(g) → HCO* + 2.5 H2(g)", "rev-vdW-DF2": 1.5, "r²SCAN+rVV10": 1.73, "optB88-vdW": 1.47, "RPBE": 2.28, "range": "0.81 eV, 46% of their mean size (0.26 eV without RPBE)", "signs": "agree"}, "in_rev-vdW-DF2": {"bonded": "C to 2 Co; O to 2 Co", "bonds_to_the_slab_Å": {"C1–Co(s)": [1.86, 2.07], "O3–Co(s)": [2.01, 2.08]}, "own_bonds_Å": {"C1–H2": 1.11, "C1–O3": 1.32}, "bader_charge_e": -0.64, "bader_charges_e": {"C1": 0.32, "H2": 0.08, "O3": -1.03}, "work_function_eV": {"clean": 5.21, "with_it": 5.01}, "d_band_centre_of_the_bonded_atoms_when_clean_eV": -1.39, "moment_of_the_cell_μB": {"clean": 106.89, "with_it": 105.68}, "largest_move_of_a_slab_atom_Å": 0.11, "wavenumbers_cm-1": "158 191 245 332 532 697 1137 1185 2916", "poses_and_their_eV_above_it_on_the_structures_mesh": [["C to 2 Co; O to 2 Co", 0.0], ["C to 3 Co; O to 3 Co", 0.14]], "structure_Å": "C1 0.00 0.00 1.54; H2 0.50 0.39 2.44; O3 -0.57 -1.19 1.69; Co(s) 0.77 -1.27 0.10; Co(s) -0.50 0.96 0.03; Co(s) -1.76 -1.27 0.08"}, "run_times": ["a search for a fragment's poses with the learned potential PET-MAD (67 atoms): 363 s on 16 vCPUs (AMD EPYC).", "relaxations with a learned potential, and not DFT (67 atoms): 8 s on one shared H100.", "rev-vdW-DF2 relaxation of a slab, 6 runs (64 to 67 atoms): 82 to 324 s each on 16 vCPUs (AMD EPYC, Intel Xeon).", "rev-vdW-DF2 single point on a slab, with a search for lower electronic states, 3 runs (64 to 67 atoms): 138 to 334 s each on 16 vCPUs (Intel Xeon).", "r²SCAN+rVV10 single point on a slab, with a search for lower electronic states, 2 runs (64 to 67 atoms): 241 to 325 s each on 16 vCPUs (AMD EPYC, Intel Xeon).", "optB88-vdW single point on a slab, with a search for lower electronic states, 2 runs (64 to 67 atoms): 277 to 279 s each on 16 vCPUs (Intel Xeon).", "RPBE single point on a slab, with a search for lower electronic states, 2 runs (64 to 67 atoms): 124 to 385 s each on 16 vCPUs (AMD EPYC, Intel Xeon).", "rev-vdW-DF2 force constants of an adsorbate by finite differences in the DFT code (67 atoms): 1,065 s on 16 vCPUs (Intel Xeon)."]}